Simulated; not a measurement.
{"formula": "YZrCu", "space_group": "C2/m", "property": "orbital make-up of the electronic states", "method": {"name": "r²SCAN, with Löwdin's projections of the states", "program": "our DFT code", "known_error": "In our tests on 61 crystals, our DFT code and VASP agreed within 0.05 eV on a centre and 1 point on a share nine times in ten, but another choice of orbitals often changes a share by 10 to 60% of itself, and typically moves a centre by 0.1 eV, or by 0.3 for an early metal's d and 0.7 for a metal's p."}, "notes": ["Our DFT code projects the states on free atoms' orbitals, made orthogonal by Löwdin's method, and our own script averages over energy, so counts and shares are approximate.", "A shell's centre is the mean energy of the middle 80% of its filled states, over all its element's atoms, and its marks are the means around their 10% and 90% points. Its count includes its share of the bonds, so a formally empty shell has one too.", "Energies are from the Fermi level, and states are counted down to −12 eV, or −17 for Y 4d and Zr 4d. A shell may have gaps between its marks, so its centre is a mean and needn't be a level. Weight in a distant band can pull a mark far out, and the centre too.", "Densities of states are of both spins, and are converged to about 5%, except beside narrow peaks and in dips. Those at the Fermi level are averaged over about 0.1 eV, so beside a steep edge they take in its tail.", "The rest of the states lies in shells that aren't named, such as most elements' outer s, or in no orbital, as between the atoms. Most metals' empty p shells aren't projected on, so their neighbours' counts and shares take in part of that weight.", "The d shell of Y is wide enough to take in part of the neighbours' states, so its weight in the filled states and at the Fermi level can be too high."], "structure": {"cell": {"a": 10.654, "b": 3.437, "c": 8.427, "beta": 121.57}, "sites": [["Y", "4i", 0.071, 0, 0.3391], ["Zr", "4i", 0.3414, 0, 0.9443], ["Cu", "4i", 0.357, 0, 0.3362]], "relaxed_in": "r²SCAN", "starting_structure": "a calculated one from the Alexandria database"}, "values": {"filled_shells": {"Y 4d": {"electrons_per_atom": 2.2, "centre_eV": -1.67, "lower_mark_eV": -3.9, "upper_mark_eV": -0.2}, "Zr 4d": {"electrons_per_atom": 3.2, "centre_eV": -1.25, "lower_mark_eV": -3.3, "upper_mark_eV": -0.3}, "Cu 3d": {"electrons_per_atom": 9.7, "centre_eV": -3.41, "lower_mark_eV": -3.8, "upper_mark_eV": -2.9}}, "states_at_the_fermi_level_per_eV_per_atom": 1.0, "mean_states_per_eV_per_atom_in_ranges_from_the_fermi_level": {"−1.5 to 0 eV": 0.96, "−0.3 to 0 eV": 0.84, "0 to 0.3 eV": 0.88, "0 to 1.5 eV": 1.05}, "shares_at_the_fermi_level_percent": {"Zr 4d": 41, "Y 4d": 36, "Cu 3d": 3, "the rest": 20}, "states_at_the_fermi_level_per_eV_per_atom_of_its_element": {"Y 4d": 1.07, "Zr 4d": 1.24, "Cu 3d": 0.091}}, "ground_state": {"method": "r²SCAN", "program": "our DFT code", "energy_above_hull_meV_per_atom": 72, "magnetic_order": "none"}, "notes_on_the_results": {"notes": ["Within 1.5 eV of the Fermi level the density of states, per eV and atom and averaged over about 0.1 eV, is highest (1.50) at +1.05 eV. Within 1.5 eV of the Fermi level it is lowest (0.52) at the lower end of that range."]}, "run_times": {"this_property": ["Our DFT code, r²SCAN single point with density of states (6 atoms, 11×11×11 k-mesh, 21×21×21 k-mesh for the density of states): 2.4 min on 16 vCPUs (Intel Xeon)."]}}